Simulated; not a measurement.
{"formula": "ZnV2O2F8", "space_group": "P-1", "property": "Seebeck coefficient against doping and temperature", "of": {"carriers": "electrons"}, "method": {"name": "Boltzmann equation at a constant relaxation time, on r²SCAN's bands with spin–orbit coupling and without rVV10", "program": "The DFT code and BoltzTraP2 26.3.1", "known_error": "In our only tests with gaps over 1 eV in r²SCAN, on three oxides and TiCoSb, whose gaps reach 2.2 eV, it fell short of all 14 measured coefficients, typically by a third."}, "notes": ["BoltzTraP2 interpolated the bands from 161 k-points that symmetry leaves distinct, and misses further points near the edges by about 2 meV.", "Each mass is that of one parabolic band with as many electrons and the same conductivity or Seebeck coefficient.", "While one sign of carrier conducts, the coefficient depends on how the relaxation time changes with energy, and not on its length. The second set of values has scattering in proportion to the density of states, which in doped crystals missed measurements by more, nearly always falling short, and sometimes had the wrong sign.", "Doping only moves the Fermi level in the static crystal's bands, which is crude at 10²¹ per cm³. Phonon drag and polarons are left out, and whether the crystal can be so doped or so heated isn't calculated.", "The remaining notes are on the crystal's structure and ground state.", "In our tests on thirteen oxides of pentavalent V, the gap in r²SCAN was from 13% narrower than the measured one to 30% wider, and more often wider."], "caution": "Some of these results are doubtful; see the notes after them.", "structure": {"cell": {"a": 5.179, "b": 5.351, "c": 6.692, "alpha": 78.01, "beta": 80.04, "gamma": 74.88}, "sites": [["Zn", "1a", 0, 0, 0], ["V", "2i", 0.3657, 0.3536, 0.2285], ["O", "2i", 0.3658, 0.301, 0.4651], ["F", "2i", 0.1, 0.6567, 0.1935], ["F", "2i", 0.1221, 0.1752, 0.195], ["F", "2i", 0.3702, 0.9283, 0.8461], ["F", "2i", 0.3895, 0.4503, 0.8652]], "relaxed_in": "r²SCAN+rVV10", "starting_structure": "a guess, made by putting other elements into another crystal's structure, and relaxing or resizing it with learned potentials"}, "values": {"net_doping_per_cm3": [1e+18, 1e+19, 1e+20, 1e+21], "seebeck_coefficient_microvolt_per_K": {"300 K": [-816, -618, -420, -224], "600 K": [-856, -658, -459, -259], "900 K": [-864, -665, -467, -266]}, "seebeck_coefficient_with_scattering_by_density_of_states_microvolt_per_K": {"300 K": [-777, -578, -380, -186], "600 K": [-840, -641, -443, -244], "900 K": [-858, -660, -461, -261]}, "seebeck_coefficient_by_axis_microvolt_per_K": {"best conducting": {"300 K": [-816, -617, -419, -223], "600 K": [-852, -654, -455, -255], "900 K": [-860, -662, -463, -262]}, "second": {"300 K": [-819, -621, -423, -231], "600 K": [-870, -672, -473, -274], "900 K": [-876, -678, -479, -278]}, "third": {"300 K": [-777, -579, -382, -191], "600 K": [-832, -634, -436, -236], "900 K": [-847, -648, -450, -249]}}, "conductivity_over_relaxation_time_1e18_per_ohm_m_s": {"300 K": [0.0016, 0.016, 0.16, 1.5], "600 K": [0.001, 0.01, 0.1, 0.98], "900 K": [0.00074, 0.0074, 0.073, 0.7]}, "conductivity_over_relaxation_time_by_axis_1e18_per_ohm_m_s": {"best conducting": {"300 K": [0.004, 0.04, 0.39, 3.7], "600 K": [0.0024, 0.024, 0.24, 2.3], "900 K": [0.0017, 0.017, 0.17, 1.6]}, "second": {"300 K": [0.00096, 0.0096, 0.096, 0.89], "600 K": [0.00066, 0.0066, 0.065, 0.63], "900 K": [0.0005, 0.005, 0.05, 0.48]}, "third": {"300 K": [4.2e-06, 4.2e-05, 0.00041, 0.0036], "600 K": [2.1e-06, 2.1e-05, 0.0002, 0.0019], "900 K": [1.3e-06, 1.3e-05, 0.00013, 0.0013]}}, "fermi_level_above_the_conduction_band_bottom_eV": {"300 K": [-0.2, -0.14, -0.08, -0.01], "600 K": [-0.44, -0.32, -0.2, -0.08], "900 K": [-0.69, -0.52, -0.34, -0.15]}, "conductivity_mass_in_electron_masses": {"300 K": [17, 17, 17, 18], "600 K": [27, 27, 28, 29], "900 K": [38, 38, 38, 40]}, "seebeck_mass_in_electron_masses": {"300 K": [12, 12, 12, 12], "600 K": [8.3, 8.3, 8.2, 7.9], "900 K": [5.9, 5.9, 5.8, 5.5]}, "highest_power_factor_over_relaxation_time_1e10_W_per_m_K2_s": {"300 K": 7.8, "600 K": 6.6, "900 K": 5.0}, "doping_at_that_power_factor_per_cm3": {"300 K": 1e+21, "600 K": 1e+21, "900 K": 1e+21}, "seebeck_coefficient_at_that_power_factor_microvolt_per_K": {"300 K": -224, "600 K": -259, "900 K": -266}, "gap_of_these_bands_eV": 3.55}, "ground_state": {"method": "r²SCAN+rVV10", "program": "dft", "energy_above_hull_meV_per_atom": 0, "magnetic_order": "none"}, "notes_on_the_results": {"notes": ["The electrons are so heavy that they may hop rather than move in bands, which the calculation assumes.", "The bands have a gap of 3.55 eV, against a gap of 3.55 eV without spin–orbit coupling.", "Within 0.3 eV of their bottom, the conduction bands have minima at the zone-boundary point k = (0, 0, 0.5) (one valley) and at the zone-boundary point k = (0, 0, 0.5) (one valley, 0.07 eV higher). Here k is in the reciprocal axes of the conventional cell. Valleys with a barrier of under 15 meV between them count as one.", "The values without an axis are for grains of all orientations side by side. In so low a symmetry the axes are the conductivity's principal ones, which are found anew at each doping and temperature. It can conduct under 5% as well along the third as it does at best, so the coefficient there is of little use.", "The highest power factor is sought among the dopings of 10¹⁷ to 10²¹ per cm³ that give the coefficient the carriers' own sign, and leave the Fermi level within 0.5 eV of the gap. At 300, 600 and 900 K it is still rising at one of those limits.", "The remaining notes are on the crystal's structure and ground state.", "The crystal's relaxation moved far from the starting structure."]}, "run_times": {"this_property": ["r²SCAN single point (13 atoms, 60 k-points): 8 s on 4 vCPUs (AMD EPYC).", "r²SCAN single point (13 atoms, 245 k-points): 11 s on 16 vCPUs (AMD EPYC).", "r²SCAN single point with band energies (13 atoms, 60 k-points, bands at 195 k-points): 9 s on 16 vCPUs (AMD EPYC).", "r²SCAN single point with band energies (13 atoms, 60 k-points, bands at 51 k-points): 20 s on 4 vCPUs (AMD EPYC).", "r²SCAN+SOC single point with band energies, 2 runs (13 atoms, 60 k-points): 19 s (bands at 74 k-points) and 23 s (bands at 123 k-points) on 16 vCPUs (AMD EPYC).", "BoltzTraP2, band interpolation and Boltzmann transport (13 atoms, 14 bands, 161 irreducible k-points): 6 s on 4 vCPUs (AMD EPYC).", "BoltzTraP2, band interpolation and search for valleys (13 atoms, 14 bands, 161 irreducible k-points): 3 s on 4 vCPUs (AMD EPYC).", "Together these used 19 vCPU-minutes."]}}